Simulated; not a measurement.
{"formula": "C12H12F5NO4Ti", "space_group": "P-1", "property": "Bader charges", "method": {"name": "r²SCAN+rVV10, with Bader's analysis of the density", "program": "our DFT code", "known_error": "In our tests on over 100 crystals, our DFT code's and VASP's mean charges of an element differed by 0.01 e in the median, and by about 0.3 e at most, in perchlorates, where our DFT code's match a calculation with all the electrons."}, "notes": ["Sites are numbered by element in the order of the structure's list, and are given only where an element's atoms differ by 0.05 e or more.", "A Bader charge is not an oxidation state: in a salt it's usually smaller, and in an alloy it also counts how the atoms share the space.", "Our own script averages the atoms' charges, and gives any maximum of the density on a bond between two like atoms of a non-metal or metalloid to those atoms.", "The remaining notes are on the crystal's structure and ground state.", "In a crystal of molecules, the gap in r²SCAN+rVV10 was typically 35 to 45% narrower than by G₀W₀ in our tests."], "values": {"mean_charges_e": {"N": -1.12, "H": 0.04, "Ti": 2.28, "C": 0.53, "O": -1.17, "F": -0.67}, "charges_of_unlike_sites_e": {"C1": 0.31, "C2": 0.51, "C3": 0.3, "C4": 0.54, "C5": 0.62, "C6": 0.57, "C7": 0.62, "C8": 0.31, "C9": 0.84, "C10": 0.62, "C11": 0.57, "C12": 0.53, "O1": -1.23, "O2": -1.2, "O3": -1.13, "O4": -1.12}, "mean_basin_volumes_Å3": {"N": 8.4, "H": 6.1, "Ti": 7.6, "C": 7.9, "O": 14.2, "F": 14.9}}, "structure": {"cell": {"a": 7.037, "b": 6.953, "c": 13.775, "alpha": 103.59, "beta": 93.73, "gamma": 100.2}, "sites": [["N", "2i", 0.2253, 0.1121, 0.3425], ["H", "2i", 0.0306, 0.3096, 0.3604], ["H", "2i", 0.0574, 0.9173, 0.6081], ["H", "2i", 0.049, -0.0001, 0.2013], ["H", "2i", 0.0569, 0.3897, 0.5414], ["H", "2i", 0.092, 0.3634, 0.2219], ["H", "2i", 0.1762, 0.1905, 0.5477], ["H", "2i", 0.1636, 0.7912, 0.3187], ["H", "2i", 0.2266, 0.9332, 0.4454], ["H", "2i", 0.2638, 0.2949, 0.1396], ["H", "2i", 0.3016, 0.009, 0.1993], ["H", "2i", 0.4855, 0.183, 0.5945], ["H", "2i", 0.4967, 0.1337, 0.7145], ["Ti", "2i", 0.4918, 0.6491, 0.6128], ["C", "2i", 0.0734, 0.1978, 0.3964], ["C", "2i", 0.1555, 0.2993, 0.5039], ["C", "2i", 0.193, 0.0893, 0.2334], ["C", "2i", 0.2239, 0.3001, 0.2155], ["C", "2i", 0.2109, 0.4326, 0.9184], ["C", "2i", 0.2217, 0.4252, 0.8175], ["C", "2i", 0.2441, 0.6174, 0.9887], ["C", "2i", 0.2584, 0.9252, 0.3683], ["C", "2i", 0.2642, 0.5995, 0.7819], ["C", "2i", 0.2856, 0.793, 0.9564], ["C", "2i", 0.2977, 0.7833, 0.8556], ["C", "2i", 0.4718, 0.9196, 0.3628], ["O", "2i", 0.2639, 0.5913, 0.686], ["O", "2i", 0.3386, 0.4239, 0.5022], ["O", "2i", 0.3728, 0.4252, 0.2874], ["O", "2i", 0.4226, 0.8823, 0.5949], ["F", "2i", 0.164, 0.2627, 0.9485], ["F", "2i", 0.1857, 0.2448, 0.7507], ["F", "2i", 0.2334, 0.627, 0.0864], ["F", "2i", 0.3125, 0.9717, 0.0232], ["F", "2i", 0.34, 0.9558, 0.8269]], "relaxed_in": "r²SCAN+rVV10", "starting_structure": "a measured one from the Crystallography Open Database"}, "ground_state": {"method": "r²SCAN+rVV10", "program": "our DFT code", "energy_above_hull_meV_per_atom": 385, "magnetic_order": "none"}, "notes_on_the_results": {"notes": ["The remaining notes are on the crystal's structure and ground state.", "Its volume ends 5% smaller than in the measured structure from which it began. The calculation leaves out thermal and zero-point expansion."]}, "run_times": {"this_property": ["Our DFT code, r²SCAN+rVV10 single point with Bader charges (70 atoms, 72 k-points): 88 s on 16 vCPUs (Intel Xeon)."]}}